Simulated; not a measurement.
{"title": "Electromigration barriers: the Si adatom on CaSi2(0001)", "crystal": {"formula": "CaSi2", "structure": "space group R-3m", "space group": "R-3m (166)", "r²SCAN conventional cell's edges in Å, and its angles": [3.869, 3.869, 30.319, 90.0, 90.0, 120.0]}, "face": "An ideal cut, bare and relaxed, with no search for a reconstruction or segregation. It has Si outermost. Of this plane's 6 ideal cuts it's the lowest in r²SCAN, at the exact composition. Those cuts are all between whole layers. A face with only part of its top layer wasn't among them, and can be lower.", "method": "Plane-wave PAW DFT, in a periodic slab of 72 atoms, 10.9 Å thick, with its lowest layers held, about 15 Å of vacuum and a dipole correction, at the perfect crystal's lattice at 0 K, with no spin–orbit coupling or zero-point energy. The learned potential PET-MAD proposed the starting structures, and gives none of the values. Structures and vibrations are r²SCAN's, without spin, with 0.25 eV of Gaussian smearing and k-points about 0.18 Å⁻¹ apart. Energies are single points on an interpolated mesh that is twice as fine, extrapolated from 0.15 eV of smearing to none, each with a search for lower electronic and magnetic states at 0.31 Å⁻¹. PBEsol and RPBE take those structures, scaled to their own volumes of the crystal. The smooth cutoff's middle is 360 eV in r²SCAN and 360 eV in the others.", "lab_check": "This method missed its lab check. The main method differed from 11 measured barriers of a metal's own adatom, on faces of Al, Cu, Ir, Rh and W, by 22% on average (9 too high), and gave no value for 1 more. Our limit for passing is 20%. Vacancies, formation energies and compounds' faces are unchecked.", "our_tests": "In r²SCAN, on pure metals, larger slabs moved 47 defects' easiest barriers on average by 5% of their mean size (0.29 eV at most, and 8 by over 10%), their formation energies by 10% (0.22 eV, and 22), and 39 activation energies by 4% (0.28 eV, and 7). Denser k-points moved barriers and activation energies by under 1% on average, and δD's prefactor by up to twofold. Compounds' faces weren't tested so. A search can miss a lower form or route. ", "about": "As this defect travels it carries 1 Si atom with it. A migration barrier is the highest saddle of the lowest route found on which the defect advances without end, over the lowest form that has the same atoms, which needn't lie on that route. How much it carries depends on its number too, so the activation energy adds its formation energy, with atoms taken from or given to the bulk. That is an effective energy at 300 °C, with the chemical potentials that the bulk's single defects set at the exact composition. δD is its number per area in equilibrium, with its vibrations' entropy, times its diffusion coefficient and an atom's volume, on a terrace with no steps or thermal expansion. Neither δD nor the activation energy is given where it forms for under 0.15 eV in this slab, since a face with so cheap a defect wouldn't stay as it was cut. Rates are from classical harmonic transition-state theory, with the forms in equilibrium with each other, and are poor for barriers under about 0.15 eV. All methods use r²SCAN's vibrations of all the free atoms, in which any mode under 0.7 THz counts as that, but for a saddle's unstable one. Diffusion is that of a walk on the listed hops. A hop with no prefactor of its own takes that of r²SCAN's limiting one, and a form with no vibrations of its own takes the entropy of r²SCAN's lowest. The walk's count of parallel paths can be threefold off. The temperatures stand for a working chip, an accelerated test and the hottest step in making its wiring, at zero pressure. The current's force isn't calculated here. Lengths are in Å, volumes in Å³, charges in e and moments in μB. Directions have three indices. Bader charges are rough, and are left out where the program found their basins unstable.", "search": {"about": "The potential tried the extra atom's hops, alone and in exchange with a neighbour. The defect could have at most two further misplaced atoms or empty sites, within about 5 Å, and no deeper than 1.6 Å. That width left out its displaced neighbours. A second search, from another seed, went on from the first. It sought no saddle over 7 eV. r²SCAN screened the likely hops by single points, and refined the lowest routes by climbing-image elastic bands.", "on the potential": {"forms": 3, "elastic bands": 17}, "in r²SCAN": {"single points": 3, "relaxations": 2, "elastic bands": 1}}, "effective formation energy of its lowest form, eV": {"PBEsol": -0.04, "RPBE": 0.09}, "supercell": [[11.6073, 0.0, 0.0], [5.8036, 10.0522, 0.0], [0.0, 0.0, 26.0]], "top layers of the clean face, in r²SCAN": {"Si": {"mean Bader charge": -0.34}}, "forms, with energies over each method's lowest": [{"form": 1, "energy, eV": {"r²SCAN": 0.0, "PBEsol": 0.0, "RPBE": 0.0}, "in r²SCAN": {"parts": [{"part": "Si adatom", "height over the top": 1.4, "straight beneath": "Si, 2.5 down", "neighbours": {"Si": "3 at 2.49, 1 at 2.52"}, "Bader charge": 0.21}], "structure": {"elements, in order": "Si18Ca9Si37Ca9", "positions": [[0.0, 0.0, 6.5], [3.8691, 2.2338, 7.3118], [1.9345, 3.3507, 6.5], [5.8036, 5.5846, 7.3118], [3.8691, 6.7015, 6.5], [7.7382, 8.9353, 7.3118], [3.8691, 0.0, 6.5], [7.7382, 2.2338, 7.3118], [5.8036, 3.3507, 6.5], [9.6727, 5.5846, 7.3118], [7.7382, 6.7015, 6.5], [11.6073, 8.9353, 7.3118], [7.7382, 0.0, 6.5], [11.6073, 2.2338, 7.3118], [9.6727, 3.3507, 6.5], [13.5418, 5.5846, 7.3118], [11.6073, 6.7015, 6.5], [15.4764, 8.9353, 7.3118], [1.9345, 1.1169, 9.3338], [3.8691, 4.4676, 9.3338], [5.8036, 7.8184, 9.3338], [5.8036, 1.1169, 9.3338], [7.7382, 4.4676, 9.3338], [9.6727, 7.8184, 9.3338], [9.6727, 1.1169, 9.3338], [11.6073, 4.4676, 9.3338], [13.5418, 7.8184, 9.3338], [-0.0008, -0.0004, 11.5], [1.9302, 1.1144, 12.4628], [3.8691, 2.2338, 16.2546], [2.0553, 1.1862, 17.4292], [1.9315, 3.3527, 11.4972], [3.8691, 4.4731, 12.4628], [5.7901, 5.5636, 16.7696], [3.8692, 4.3283, 17.4305], [3.8691, 6.7027, 11.5001], [5.8012, 7.82, 12.4629], [7.7495, 8.9573, 16.7689], [5.8037, 7.8182, 17.4582], [3.869, -0.0038, 11.4966], [5.808, 1.1144, 12.4627], [7.7142, 2.2321, 16.7719], [5.6831, 1.1861, 17.4287], [5.8068, 3.3528, 11.497], [7.7531, 4.4761, 12.4513], [9.6731, 5.5849, 16.7595], [7.7375, 4.4675, 17.3944], [7.7343, 6.7037, 11.5001], [9.6728, 7.8013, 12.4513], [11.5964, 8.957, 16.7687], [9.6728, 7.8199, 17.3963], [7.739, -0.0004, 11.4998], [9.6727, 1.1139, 12.4629], [11.6314, 2.2325, 16.7728], [9.6728, 1.1161, 17.4631], [9.6727, 3.3463, 11.5003], [11.5924, 4.4762, 12.4514], [13.5551, 5.5635, 16.7708], [11.608, 4.4673, 17.3979], [11.6112, 6.7037, 11.5001], [13.5443, 7.8201, 12.4628], [15.4762, 8.9354, 16.8245], [13.542, 7.8182, 17.4599], [3.8693, 2.2334, 18.7727], [-0.0073, -0.003, 14.6103], [1.8496, 3.3993, 14.5546], [3.8687, 6.7099, 14.6103], [3.8691, -0.0971, 14.5537], [5.8882, 3.399, 14.5542], [7.725, 6.7093, 14.6362], [7.7453, -0.0033, 14.61], [9.6732, 3.3346, 14.6369], [11.621, 6.7088, 14.6363]]}}}, {"form": 2, "energy, eV": {"r²SCAN": 0.71, "PBEsol": 0.6, "RPBE": 0.63}, "in r²SCAN": {"parts": [{"part": "Si adatom", "height over the top": 1.34, "straight beneath": "Ca, 4.1 down", "neighbours": {"Si": "3 at 2.47"}}]}}], "hops, with energies likewise": [{"hop": 1, "from form": 2, "to form": 1, "moves": ["Si goes 2.23 Å"], "saddle, eV": {"r²SCAN": 0.99, "PBEsol": 0.88, "RPBE": 0.88}, "r²SCAN Vineyard prefactor from form 1, THz": 19.0}], "directions": {"in any direction": {"the hops in one period of r²SCAN's route, each in some orientation and sense": [1, 1], "limiting hop": {"r²SCAN": 1, "PBEsol": 1, "RPBE": 1}, "migration barrier, eV": {"r²SCAN": 0.99, "PBEsol": 0.88, "RPBE": 0.88, "spread": "0.11 eV, or 12% of their mean size"}, "activation energy, with its formation, eV": {"r²SCAN": 1.15}, "rates": {"r²SCAN unstable mode, i THz": 4.3, "r²SCAN Vineyard prefactor from form 1, in the fixed cell, THz": 19.0, "log10 of the passages over one such saddle each way, per second, over the number of defects in the lowest form": {"100 °C": {"r²SCAN": 0.0, "PBEsol": 1.4, "RPBE": 1.4, "spread": 1.4}, "300 °C": {"r²SCAN": 4.6, "PBEsol": 5.6, "RPBE": 5.5, "spread": 1.0}, "400 °C": {"r²SCAN": 5.9, "PBEsol": 6.7, "RPBE": 6.7, "spread": 0.8}}}, "log10 of the defect's own diffusion coefficient at 300 °C, in cm²/s": {"r²SCAN": -10.5, "PBEsol": -9.6, "RPBE": -9.6}, "log10 of δD, in cm³/s": {"100 °C": {"r²SCAN": -25.6, "spread": 0.0}, "300 °C": {"r²SCAN": -20.2, "spread": 0.0}, "400 °C": {"r²SCAN": -18.7, "spread": 0.0}}, "limiting saddle, in r²SCAN": {"moving atoms": [{"element": "Si", "off the straight line": 0.09, "neighbours": {"Si": "2 at 2.42, 1 at 2.72"}, "Bader charge": 0.21}], "structure": {"elements, in order": "Si18Ca9Si37Ca9", "positions": [[0.0, 0.0, 6.5], [3.8691, 2.2338, 7.3118], [1.9345, 3.3507, 6.5], [5.8036, 5.5846, 7.3118], [3.8691, 6.7015, 6.5], [7.7382, 8.9353, 7.3118], [3.8691, 0.0, 6.5], [7.7382, 2.2338, 7.3118], [5.8036, 3.3507, 6.5], [9.6727, 5.5846, 7.3118], [7.7382, 6.7015, 6.5], [11.6073, 8.9353, 7.3118], [7.7382, 0.0, 6.5], [11.6073, 2.2338, 7.3118], [9.6727, 3.3507, 6.5], [13.5418, 5.5846, 7.3118], [11.6073, 6.7015, 6.5], [15.4764, 8.9353, 7.3118], [1.9345, 1.1169, 9.3338], [3.8691, 4.4676, 9.3338], [5.8036, 7.8184, 9.3338], [5.8036, 1.1169, 9.3338], [7.7382, 4.4676, 9.3338], [9.6727, 7.8184, 9.3338], [9.6727, 1.1169, 9.3338], [11.6073, 4.4676, 9.3338], [13.5418, 7.8184, 9.3338], [-0.0031, 0.0, 11.4974], [1.9277, 1.1196, 12.4581], [1.989, 1.0812, 17.3235], [1.9334, 3.3526, 11.4986], [3.8691, 4.4687, 12.4639], [5.7832, 5.5709, 16.7955], [3.8692, 4.4063, 17.5044], [3.8691, 6.6969, 11.4911], [5.7966, 7.8147, 12.4541], [7.7452, 8.9084, 16.5973], [5.8179, 7.8298, 17.3134], [3.8691, 0.0007, 11.5012], [5.8106, 1.1196, 12.4581], [7.738, 2.2456, 16.7918], [5.7493, 1.0812, 17.3237], [5.8048, 3.3526, 11.4987], [7.7444, 4.4687, 12.4531], [9.6727, 5.7049, 16.8459], [7.7556, 4.502, 17.3345], [7.7366, 6.7021, 11.4971], [9.6727, 7.8107, 12.4599], [11.6001, 8.9085, 16.5973], [9.6727, 7.9919, 17.6154], [7.7414, -0.0001, 11.4974], [9.6727, 1.1225, 12.4622], [11.6075, 2.2455, 16.7918], [9.6727, 1.1254, 17.4941], [9.6727, 3.3506, 11.5022], [11.6011, 4.4686, 12.4531], [13.5623, 5.5709, 16.7957], [11.5899, 4.502, 17.334], [11.6089, 6.7021, 11.4971], [13.549, 7.8147, 12.4541], [15.4764, 8.9627, 16.7864], [13.5275, 7.8298, 17.313], [3.8691, 0.8625, 18.8283], [3.8692, 2.2785, 16.5042], [-0.0127, 0.001, 14.5922], [1.8942, 3.3638, 14.5907], [3.8692, 6.6956, 14.6115], [3.8691, -0.0178, 14.5746], [5.8439, 3.3638, 14.5907], [7.7285, 6.6844, 14.5996], [7.7508, 0.001, 14.5923], [9.6728, 3.3679, 14.6499], [11.617, 6.6844, 14.5996]]}}}}, "for reference, copper's adatom on (111), calculated alike": {"migration barrier, eV": {"r²SCAN": 0.05, "PBEsol": 0.05, "RPBE": 0.05}, "activation energy, with its formation, eV": {"r²SCAN": 0.94, "PBEsol": 0.99, "RPBE": 0.75}}, "doubts": ["Some of these results are doubtful; see the notes after them."], "notes_on_the_results": {"doubts": ["In r²SCAN the Ca adatom on (0001) forms for under 0.15 eV, so in equilibrium this face wouldn't stay as it was cut."]}, "run_times": ["r²SCAN relaxation of the crystal, and its stresses in each functional, in the DFT code (6 atoms): 189 s on 16 vCPUs (AMD EPYC).", "r²SCAN relaxation of the clean face in the DFT code (8 atoms): 11 s on 16 vCPUs (Intel Xeon).", "r²SCAN relaxation, 3 runs (72 to 73 atoms): 8 to 14 s each on one H100.", "r²SCAN single point, with a search for lower electronic states, in the DFT code, 4 runs (72 to 73 atoms): 36 to 49 s each on one H100.", "PBEsol single point, with a search for lower electronic states, in the DFT code, 4 runs (72 to 73 atoms): 14 to 33 s each on one H100.", "RPBE single point, with a search for lower electronic states, in the DFT code, 4 runs (72 to 73 atoms): 20 to 51 s each on one H100.", "r²SCAN vibrations in the DFT code (72 atoms): 29 s on one H100.", "search for forms and paths on a learned potential, 2 runs (73 atoms): 245 to 264 s each on 16 vCPUs (AMD EPYC, Intel Xeon).", "r²SCAN single points on proposed structures in the DFT code (73 atoms): 10 s on one H100.", "r²SCAN climbing-image elastic band in the DFT code (73 atoms): 19 s on one H100.", "r²SCAN vibrations, for some of the atoms, in the DFT code, 4 runs (73 atoms): 45 to 91 s each on one H100."]}